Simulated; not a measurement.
{"formula": "SrPtO3", "space_group": "P6_3mc", "property": "electric field gradients and quadrupole couplings", "method": {"name": "r²SCAN", "program": "dft", "known_error": "In our tests on 74 crystals, 83 quadrupole couplings of various elements lay typically 10% from the measured ones, and within 25% four times in five, though small ones can be far off."}, "notes": ["The gradients are for atoms at rest. Vzz is the tensor's principal value of largest size. A coupling is the size of eQVzz/h, for the isotope's tabulated quadrupole moment Q (Stone, IAEA, INDC(NDS)-0833, 2021).", "Spin–orbit coupling is left out, which can move the gradients at and beside Pt. In our tests it moved some heavy elements' by next to nothing, and Bi's in Bi₂Se₃ by over half.", "The remaining notes are on the crystal's structure and ground state.", "In our tests on compounds of Rh, Ir, Pd, Pt or Au with oxygen or a halogen, the gap in r²SCAN was typically 30 to 50% narrower than HSE06's, which may itself be too wide.", "With spin–orbit coupling a gap in r²SCAN is usually too narrow, so it needn't be nearer the real one than the gap without."], "structure": {"cell": {"a": 5.498, "c": 5.543}, "sites": [["Sr", "2b", "1/3", "2/3", 0], ["Pt", "2a", 0, 0, 0.0983], ["O", "6c", 0.1552, 0.8448, 0.346]], "relaxed_in": "r²SCAN", "starting_structure": "a calculated one from the Alexandria database"}, "values": {"sites": {"Sr": {"Vzz_1e21_V_per_m2": 1.01, "asymmetry": 0.0, "isotope": "87Sr", "quadrupole_coupling_size_MHz": 7.41, "highest_NQR_line_MHz": 1.24}, "Pt": {"Vzz_1e21_V_per_m2": null}, "O": {"Vzz_1e21_V_per_m2": -12.7, "asymmetry": 0.36, "Vzz_axis": "at right angles to c", "isotope": "17O", "quadrupole_coupling_size_MHz": 7.88, "highest_NQR_line_MHz": 2.31}}}, "ground_state": {"method": "r²SCAN", "program": "dft", "energy_above_hull_meV_per_atom": 67, "magnetic_order": "none"}, "notes_on_the_results": {"notes": ["In 10²¹ V/m², Vzz comes out as +6.14 (asymmetry 0.00) at Pt. That isn't given as a value, since it's what is left of large parts that cancel, on which our codes have disagreed.", "By Löwdin's projections, O's p orbital along the axis of Vzz holds 1.84 electrons, and the two across it 1.53 each on average. These counts move charge from anions to cations, so they compare only between sites with like neighbours, and to about 0.03 electron. In our tests such counts followed large changes of a gradient, but not always those of about 10%.", "The remaining notes are on the crystal's structure and ground state.", "The crystal lies 67 meV per atom above another structure of this formula, one built by analogy with a form of CaPtO₃, in space group Cmcm."]}, "run_times": {"this_property": ["r²SCAN single point with electric field gradients (10 atoms, 7×7×7 k-mesh): 12 s on 4 vCPUs (AMD EPYC).", "r²SCAN single point (10 atoms, 7×7×7 k-mesh): 13 s on 4 vCPUs (AMD EPYC).", "Together these used 1.7 vCPU-minutes."]}}